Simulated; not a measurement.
{"formula": "GaVO3", "space_group": "P2_1/m", "property": "dielectric response", "method": {"name": "r²SCAN+U (U = 1 eV on V) finite displacements for the vibrations and the Born charges, by forces and Berry phases, and HSE06 perturbation theory for the electronic permittivity, at 0 K, in its magnetic order and averaged over that order's domains", "program": "dft", "known_error": "In our tests of this method on magnetic insulators in which HSE06 gave a value, most of them with a U, the electronic permittivity was typically 5% from the measured one (12 crystals, whose mean errors reached 10%), and the static one typically 7% (15, many measured at room temperature, whose mean errors reached 21%)."}, "notes": ["Perturbation theory here doesn't take r²SCAN with spin, so the electronic permittivity is HSE06's, on the same structure.", "The indices and the reflectance, at normal incidence, hold well below the gap and above the vibrations, and the polarisability is by Clausius and Mossotti's relation. A single permittivity is a mean over directions, and the single index and the reflectance follow from the mean electronic permittivity. The principal indices are listed lowest first, and the birefringence is their spread.", "Tensors have x along a and y in the plane of a and b, and a Born tensor is that of the atom at its site's listed position, with a row for each direction of the field. An element's sites are numbered in the structure's order.", "The listed frequencies are harmonic, at Γ and transverse, with each degenerate set given once. Stability away from Γ wasn't calculated.", "The remaining notes are on the crystal's structure and ground state.", "In our tests on oxides, the gap in r²SCAN with a U missed measured ones by 0.5 eV on average, and was about as often too wide as too narrow.", "r²SCAN+U can choose the wrong magnetic order, or give one to a crystal that really has none."], "caution": "The crystal's structure or ground state is in some doubt; see the notes after the results.", "structure": {"cell": {"a": 5.068, "b": 3.118, "c": 7.317, "beta": 100.73}, "sites": [["Ga", "2e", 0.1533, 0.25, 0.1538], ["V", "2e", 0.2748, 0.25, 0.582], ["O", "2e", 0.4662, 0.25, 0.36], ["O", "2e", 0.7881, 0.25, 0.9628], ["O", "2e", 0.966, 0.25, 0.3579]], "relaxed_in": "r²SCAN+U (U = 1 eV on V)", "starting_structure": "a calculated one from the Alexandria database"}, "values": {"static_permittivity": 9.93, "electronic_permittivity": 3.91, "ionic_permittivity": 6.02, "refractive_index": 1.98, "principal_refractive_indices": [1.882, 2.011, 2.037], "birefringence": 0.155, "reflectance_below_the_gap": 0.108, "electronic_polarisability_Å3_per_formula_unit": 6.68, "static_permittivity_tensor": [[10.9, 0, 3.38], [0, 9.03, 0], [3.38, 0, 9.83]], "electronic_permittivity_tensor": [[4.02, 0, 0.1], [0, 4.15, 0], [0.1, 0, 3.57]], "born_charges_e": [{"site": "Ga", "mean": 3.01, "tensor": [[2.64, 0, 0.35], [0, 2.82, 0], [0.5, 0, 3.57]]}, {"site": "V", "mean": 3.06, "tensor": [[3.63, 0, 0.05], [0, 3.74, 0], [0.01, 0, 1.79]]}, {"site": "O1", "mean": -2.06, "tensor": [[-2.43, 0, -0.36], [0, -2.21, 0], [-0.31, 0, -1.54]]}, {"site": "O2", "mean": -1.93, "tensor": [[-1.43, 0, -0.27], [0, -2.29, 0], [-0.5, 0, -2.08]]}, {"site": "O3", "mean": -2.07, "tensor": [[-2.42, 0, 0.24], [0, -2.05, 0], [0.29, 0, -1.74]]}], "infrared_active_frequencies_cm-1": [124, 167, 245, 300, 332, 413, 444, 478, 493, 592, 675, 704], "permittivity_that_each_adds": [0.0, 0.33, 1.35, 0.82, 0.14, 0.1, 1.25, 0.85, 0.9, 0.01, 0.24, 0.03], "other_optical_frequencies_cm-1": [135, 186, 225, 231, 289, 348, 376, 405, 434, 470, 476, 536, 566, 702, 739], "highest_polar_longitudinal_frequency_cm-1": 777}, "ground_state": {"method": "r²SCAN+U", "program": "dft", "energy_above_hull_meV_per_atom": 114, "magnetic_order": "antiferromagnetic"}, "notes_on_the_results": {"notes": ["Of the 6.02 that the ions add to the mean permittivity, 1.35 comes from the vibration at 245 cm⁻¹ (kinetic energy 52% Ga, 27% O and 21% V), 1.25 from that at 444 cm⁻¹ (71% O and 28% V) and 0.90 from that at 493 cm⁻¹ (73% O and 18% Ga). The lowest vibration that adds 0.1 or more is at 167 cm⁻¹ (51% O, 31% V and 18% Ga), and adds 0.33. The polar vibrations' mean frequency, weighted by what each adds and taken over inverse squares, is 317 cm⁻¹.", "The lowest optical vibration's kinetic energy is 40% Ga, 38% V and 21% O, and the highest one's 89% O and 11% Ga.", "The structure's symmetry forbids piezoelectricity.", "For comparison, the crystal was relaxed again and calculated wholly in PBEsol, with a U of 2.4 eV on V. Its volume there is the same. Its gap on the k-mesh is then 1.80 eV. That gives a mean electronic permittivity of 4.62 and a static one of 10.3, with the lowest vibration at 120 cm⁻¹. That relaxation, and any run in PBEsol with phonons or Berry phases, count in this record's times, but not in its values.", "The remaining notes are on the crystal's structure and ground state.", "The crystal lies 114 meV per atom above another structure of this formula, one from our own calculations in space group C2/c."]}, "run_times": {"this_property": ["r²SCAN+U finite-difference Γ-point phonons with their ground state (20 atoms, 72 k-points, spin-polarised): 16 min on 16 vCPUs (Intel Xeon).", "r²SCAN+U single point with Berry-phase polarisation, 31 runs (20 atoms, 120 k-points, spin-polarised): 24 to 98 s each on 16 vCPUs (Intel Xeon), summing to 29 min.", "HSE06 single point (20 atoms, 24 k-points, spin-polarised): 5.0 min on 16 vCPUs (Intel Xeon).", "HSE06 DFPT permittivity and Born charges with their ground state (20 atoms, 24 k-points, further k-points of its own for the field's response, spin-polarised): 5.8 min on 32 vCPUs (Intel Xeon).", "PBEsol+U single point, 4 runs (20 atoms, spin-polarised): from 14 s (24 k-points, light settings) to 24 s (40 k-points) on 4 vCPUs (Intel Xeon), summing to 77 s.", "PBEsol+U single point (20 atoms, 192 k-points, spin-polarised): 34 s on 16 vCPUs (Intel Xeon).", "PBEsol+U search for the lowest filling of the orbitals, 2 runs (20 atoms, 12 k-points, spin-polarised, light settings): 20 to 21 s each on 4 vCPUs (Intel Xeon).", "PBEsol+U relaxation (20 atoms, 40 k-points, spin-polarised, 6 steps): 18 s on 16 vCPUs (Intel Xeon).", "PBEsol+U single point with band energies, 3 runs (20 atoms, 192 k-points, spin-polarised): from 29 s (bands at 53 k-points) to 44 s (bands at 155 k-points) on 16 vCPUs (Intel Xeon), summing to 1.7 min.", "PBEsol+U DFPT Γ-point phonons, permittivity and Born charges with their ground state (20 atoms, 72 k-points, further k-points of its own for the field's response, spin-polarised): 2.8 min on 16 vCPUs (Intel Xeon).", "Together these used 18 vCPU-hours."]}}